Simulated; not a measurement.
{"formula": "La6CoRuIn2", "space_group": "Fm-3m", "property": "plasma frequency and Fermi velocity", "method": {"name": "r²SCAN", "program": "The DFT code and BoltzTraP2 26.3.1", "known_error": "In our tests on 28 metals, its plasma frequencies missed the measured ones by 13% in the median and were mostly too high, most of all in the magnets Fe and FeSn, at 1.7 and 2.6 times the measured."}, "notes": ["BoltzTraP2 interpolated the bands from 1059 irreducible k-points. The sums over the Fermi surface are at 300 K, without spin–orbit coupling. The plasma frequency is Drude's, unscreened. All electrons are taken to have one mean free path λ, which isn't calculated. Correlations that make electrons heavier are left out.", "The remaining notes are on the crystal's structure and ground state.", "r²SCAN puts the magnetic metals Cr, Fe and Co too low in energy beside many of their compounds, so one that has been made can seem unstable, most of all where that element is among its competing phases."], "structure": {"cell": {"a": 10.755}, "sites": [["La", "24e", 0.2468, 0, 0], ["Co", "4a", 0, 0, 0], ["Ru", "4b", 0.5, 0.5, 0.5], ["In", "8c", 0.25, 0.25, 0.25]], "relaxed_in": "r²SCAN", "starting_structure": "a calculated one from the Alexandria database"}, "values": {"plasma_frequency_eV": 3.47, "rms_fermi_velocity_1e5_m_per_s": 3.88, "resistivity_times_mean_free_path_1e-16_ohm_m2": 17.5}, "ground_state": {"method": "r²SCAN", "program": "dft", "energy_above_hull_meV_per_atom": 59, "magnetic_order": "none"}, "notes_on_the_results": {"notes": ["On their own k-mesh, these sums have 0.95 states per eV and atom at the Fermi level."]}, "run_times": {"this_property": ["r²SCAN single point with band energies, 2 runs (10 atoms, 5×5×5 k-mesh): 15 s (bands at 16 k-points) and 19 s (bands at 35 k-points) on 4 vCPUs (AMD EPYC).", "r²SCAN single point with band energies, 9 runs (10 atoms, 5×5×5 k-mesh): from 10 s (bands at 72 k-points) to 46 s (bands at 1,059 k-points) on 16 vCPUs (AMD EPYC), summing to 3.7 min.", "BoltzTraP2, band interpolation and Boltzmann transport, 6 runs (10 atoms, 7 bands): from 5 s (16 irreducible k-points) to 27 s (1,059 irreducible k-points) on 4 vCPUs (AMD EPYC), summing to 59 s.", "Together these used 65 vCPU-minutes."]}}